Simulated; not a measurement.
{"formula": "La2Rh4SbAs3", "space_group": "P-4m2", "property": "magnetic moments under pressure", "method": {"name": "r²SCAN, from cells of slightly less and more volume with the shape and atoms relaxed, at 0 K", "program": "dft", "known_error": "In our tests of r²SCAN on three strongly magnetic metals, the net moment's fall with pressure was within 12% of the measured one in two of them, but three times too small in YFe₂, and in 29 crystals whose d ln m/d ln V was 1 or more, another meta-GGA found no magnetic order in half, and typically differed by a factor of two in the rest."}, "notes": ["The values leave out spin–orbit coupling.", "The remaining notes are on the crystal's structure and ground state.", "The magnetic orders were compared without spin–orbit coupling, which is strong on Rh, and can change which is lowest."], "caution": "Some of these results are doubtful; see the notes after them.", "structure": {"cell": {"a": 4.37, "c": 10.169}, "sites": [["La", "2g", 0, 0.5, 0.2433], ["Rh", "1a", 0, 0, 0], ["Rh", "1b", 0.5, 0.5, 0], ["Rh", "2g", 0, 0.5, 0.6304], ["Sb", "1c", 0.5, 0.5, 0.5], ["As", "1d", 0, 0, 0.5], ["As", "2g", 0, 0.5, 0.8707]], "relaxed_in": "r²SCAN", "starting_structure": "a calculated one from the Alexandria database"}, "values": {"log_moment_slope_with_log_volume": 3.23, "hydrostatic_bulk_modulus_GPa": 134}, "ground_state": {"method": "r²SCAN", "program": "dft", "energy_above_hull_meV_per_atom": 62, "magnetic_order": "ferromagnetic", "kind_of_order_is_decided_in_this_method": false}, "notes_on_the_results": {"notes": ["With 2% less and more volume (steps of 0.02 in ln V), and the shape and atoms relaxed, in the same magnetic order, the pressure changes by +2.80 and −2.55 GPa, which is a bulk modulus of 134 GPa. Each 1% of volume changes a by 0.40% and c by 0.20%.", "The integral of the spin density's size, which is 0.10 μB per atom, changes by −6.60% when squeezed and by +6.31% when stretched, so d ln m/d ln V is 3.23. The net moment changes by −0.061 and +0.058 μB per formula unit.", "Its elastic constants didn't settle whether the structure is mechanically stable, and these results are for it with its symmetry kept.", "The remaining notes are on the crystal's structure and ground state.", "The magnetic order is undecided, since the lowest states are too close to rank with confidence. DFT often gives a metal weak moments that the real one lacks, so this one's may not be real."]}, "run_times": {"this_property": ["r²SCAN relaxation in a fixed cell, 7 runs (10 atoms, 432 k-points, spin-polarised): from 43 s to 79 s (both of those: 3 steps) on 16 vCPUs, summing to 7.0 min."]}}